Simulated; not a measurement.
{"series": "adsorption of a growth species, as the crystal changes (reaction: GaCl(g) → GaCl*; face: (111)B-2×2; cover: none)", "what_changes": "the crystal", "about": "These values are gathered from the members' own records, and the series may have further members that aren't given here. A pair of members is compared in the methods that have both. The methods disagree on it if two put it in opposite orders, each by more than any stated margin, and it's otherwise too close to tell if one is within that margin. Signs are counted likewise. A percentage is null where the mean size is within the margin. Agreement between methods doesn't show that they're right.", "quantities": [{"quantity": "the adsorption energy, in eV", "methods_and_checks": ["Plane-wave PAW DFT on slabs in the DFT code, with no zero-point terms. A learned potential proposed the structures, r²SCAN+rVV10 converged them, and any other method is a single point on those. This sort of step hasn't been checked against measurements. Where 17 of our saddles' energies from the gas were set against experiments, mostly for small molecules on silicon and metals, r²SCAN+rVV10 was off by 0.38 eV on average (70% of their mean size), and too low in 16. On the same structures the error was 0.30 eV (55%) in rev-vdW-DF2, 0.28 eV (51%) in RPBE. RPBE has no dispersion term, so can put a state that dispersion binds, as it does a large adsorbed molecule, far too high. The methods' agreement is therefore also counted without it."], "members": [{"member": "GaAs", "note": "Its own record lists a doubt. It opens a bond of the surface's as it binds.", "r²SCAN+rVV10": -1.16, "HSE06-D3(BJ)": -1.31, "rev-vdW-DF2": -0.76, "RPBE": -0.26, "ωB97M-V": -0.88}, {"member": "InAs", "note": "Its own record lists a doubt. It opens a bond of the surface's as it binds.", "r²SCAN+rVV10": -0.98, "HSE06-D3(BJ)": -1.07, "rev-vdW-DF2": -0.61, "RPBE": -0.18}], "agreement": {"margin": 0.03, "all methods but RPBE": {"on_each_member's_sign": {"agree": 2, "disagree": 0}, "on_each_pair's_order": {"agree": 1, "disagree": 0}}, "all methods": {"on_each_member's_sign": {"agree": 2, "disagree": 0}, "on_each_pair's_order": {"agree": 1, "disagree": 0}}, "HSE06-D3(BJ) against r²SCAN+rVV10": {"on_each_member's_sign": {"agree": 2, "disagree": 0}, "on_each_pair's_order": {"agree": 1, "disagree": 0}, "mean_difference": -0.12, "mean_absolute_difference_as_percent_of_the_mean_size": 11.2, "mean_absolute_difference_in_changes_between_members_as_percent_of_their_mean_size": 33.3}, "rev-vdW-DF2 against r²SCAN+rVV10": {"on_each_member's_sign": {"agree": 2, "disagree": 0}, "on_each_pair's_order": {"agree": 1, "disagree": 0}, "mean_difference": 0.385, "mean_absolute_difference_as_percent_of_the_mean_size": 36.0, "mean_absolute_difference_in_changes_between_members_as_percent_of_their_mean_size": 16.7}, "RPBE against r²SCAN+rVV10": {"on_each_member's_sign": {"agree": 2, "disagree": 0}, "on_each_pair's_order": {"agree": 1, "disagree": 0}, "mean_difference": 0.85, "mean_absolute_difference_as_percent_of_the_mean_size": 79.4, "mean_absolute_difference_in_changes_between_members_as_percent_of_their_mean_size": 55.6}}}]}